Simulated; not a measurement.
{"formula": "Zr3Fe2Ga4", "space_group": "C2/m", "property": "electric field gradients and quadrupole couplings", "method": {"name": "r²SCAN", "program": "dft", "known_error": "In our tests on 74 crystals, none a known magnet or with a U, 83 quadrupole couplings lay typically 10% from the measured ones, but small ones can be far off, and in four salts with nearly degenerate d orbitals Fe's Mössbauer splittings were mostly 1.6 to 3 times too large."}, "notes": ["The gradients are for atoms at rest. Vzz is the tensor's principal value of largest size. A coupling is the size of eQVzz/h, for the isotope's tabulated quadrupole moment Q (Stone, IAEA, INDC(NDS)-0833, 2021). A site's number counts its element's sites in the structure's order.", "The gradients are those of the magnetic state, whose order, uneven filling of the orbitals or slight distortion can give a site a gradient or an asymmetry that the structure's symmetry forbids. Where it makes a site's atoms differ, the largest is given. An NQR line leaves out the hyperfine field of that order, which would split it.", "The remaining notes are on the crystal's structure and ground state.", "r²SCAN puts the magnetic metals Cr, Fe and Co too low in energy beside many of their compounds, so one that has been made can seem unstable, most of all where that element is among its competing phases.", "r²SCAN can give a metal moments that are too large, or that the real one lacks, and can choose the wrong order."], "caution": "Some of these results are doubtful; see the notes after them.", "values": {"sites": {"Zr1": {"Vzz_1e21_V_per_m2": -8.33, "asymmetry": 0.1, "isotope": "91Zr", "quadrupole_coupling_size_MHz": 35.4, "highest_NQR_line_MHz": 10.6}, "Zr2": {"Vzz_1e21_V_per_m2": -5.72, "asymmetry": 0.45, "isotope": "91Zr", "quadrupole_coupling_size_MHz": 24.4, "highest_NQR_line_MHz": 7.04}, "Fe": {"Vzz_1e21_V_per_m2": 7.1, "asymmetry": 0.4}, "Ga1": {"Vzz_1e21_V_per_m2": -7.06, "asymmetry": 0.52, "Vzz_axis": "along b", "isotope": "69Ga", "quadrupole_coupling_size_MHz": 29.2, "highest_NQR_line_MHz": 15.2}, "Ga2": {"Vzz_1e21_V_per_m2": -4.78, "asymmetry": 0.87, "Vzz_axis": "towards a neighbouring Fe", "isotope": "69Ga", "quadrupole_coupling_size_MHz": 19.8, "highest_NQR_line_MHz": 11.1}}}, "structure": {"cell": {"a": 9.967, "b": 4.226, "c": 8.025, "beta": 115.14}, "sites": [["Zr", "2a", 0, 0, 0], ["Zr", "4i", 0.3462, 0, 0.3225], ["Fe", "4i", 0.3432, 0, 0.6736], ["Ga", "4i", 0.0739, 0, 0.3981], ["Ga", "4i", 0.2904, 0, 0.9429]], "relaxed_in": "r²SCAN", "starting_structure": "a calculated one from the Alexandria database"}, "ground_state": {"method": "r²SCAN", "program": "dft", "energy_above_hull_meV_per_atom": 83, "magnetic_order": "antiferromagnetic"}, "notes_on_the_results": {"notes": ["By Löwdin's projections, Ga1's p orbital along the axis of Vzz holds 0.98 electrons, and the two across it 0.85 each on average; Ga2's p orbital along the axis of Vzz holds 0.89 electrons, and the two across it 0.82 each on average. These counts move charge from anions to cations, so they compare only between sites with like neighbours, and to about 0.03 electron. In our tests an imbalance of under 0.2 electron followed the gradient poorly.", "At Zr1, Zr2 and Fe, a coarser mesh of k-points may change the gradient by up to a quarter, or by 0.04 × 10²¹ V/m² where it is small.", "Where the asymmetry is near 1, Vzz's sign and axis say little.", "The remaining notes are on the crystal's structure and ground state.", "A non-collinear magnetic order, of which none was calculated, is likely to be lower.", "In its magnetic order, a distortion strains the crystal by up to 0.3% and shifts atoms by up to 0.01 Å, which is averaged out in the structure that is given."]}, "run_times": {"this_property": ["r²SCAN single point with electric field gradients, 2 runs (18 atoms, spin-polarised): 43 s (315 k-points) and 2.2 min (672 k-points) on 16 vCPUs (AMD EPYC).", "r²SCAN single point (18 atoms, 315 k-points, spin-polarised): 1.8 min on 16 vCPUs (AMD EPYC).", "Together these used 76 vCPU-minutes."]}}